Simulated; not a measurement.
{"formula": "Na2Ca3US6", "space_group": "C2/m", "property": "band gap", "method": {"name": "HSE06, without phonons or spin–orbit coupling", "program": "dft", "known_error": "We have no test on such magnets, and in our tests on four magnetic dioxides of actinides HSE06 missed the measured gap by 0.3 eV on average."}, "notes": ["Whether the gap is direct is judged in the zone of the magnetic cell, which is twice as large as the crystal's primitive cell and folds its bands.", "Spin–orbit coupling, which is left out, splits a partly filled f shell, and may change this gap markedly.", "The remaining notes are on the crystal's structure and ground state.", "A partly filled 5f shell has several states in r²SCAN, and a calculation can end in one that is up to 0.1 eV per atom above the lowest, with another gap and another ranking of the magnetic orders.", "The ground state's moments on uranium are the spins alone, without the orbital moments that spin–orbit coupling brings. The real moments on uranium, and their order, may be quite different, or they may vanish.", "r²SCAN puts the filled 5f levels of uranium too high and the empty ones too low, so the real gap may be much wider than r²SCAN's.", "r²SCAN can choose the wrong magnetic order, or give one to a crystal that really has none."], "values": {"band_gap_eV": 2.79, "gap_type": "indirect, but nearly direct", "least_direct_gap_eV": 2.81, "band_gap_with_spin_orbit_eV": null}, "structure": {"cell": {"a": 6.998, "b": 12.066, "c": 6.922, "beta": 109.45}, "sites": [["Na", "4g", 0, 0.1665, 0], ["Ca", "2c", 0, 0, 0.5], ["Ca", "4h", 0, 0.3292, 0.5], ["U", "2b", 0, 0.5, 0], ["S", "4i", 0.2681, 0, 0.2454], ["S", "8j", 0.2431, 0.3415, 0.2515]], "relaxed_in": "r²SCAN", "starting_structure": "a calculated one from the Alexandria database"}, "ground_state": {"method": "r²SCAN", "program": "dft", "energy_above_hull_meV_per_atom": 17, "band_gap_eV": 0.9, "band_gap_with_spin_orbit_eV": 0.82, "magnetic_order": "antiferromagnetic"}, "notes_on_the_results": {"notes": ["HSE06 with spin–orbit coupling isn't set up here for magnets. The change that the coupling makes in r²SCAN would leave a gap of 2.71 eV, but what it does to this partly filled shell there needn't hold in HSE06."]}, "run_times": {"this_property": ["HSE06 single point with band energies, 2 runs (24 atoms, 18 k-points, bands at 6 k-points, spin-polarised): 29 to 39 min each on 32 vCPUs (Intel Xeon).", "PBEsol+U single point, with its SCF unconverged (24 atoms, 9 k-points, spin-polarised): 2.1 min on 4 vCPUs (Intel Xeon).", "PBEsol+U single point, 2 runs (24 atoms, 9 k-points, spin-polarised): 43 s to 5.1 min each on 4 vCPUs (Intel Xeon).", "PBEsol+U search for the lowest filling of the orbitals (24 atoms, 9 k-points, spin-polarised, light settings): 8.0 min on 4 vCPUs (Intel Xeon).", "Together these used 38 vCPU-hours."]}}